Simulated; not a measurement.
{"material": "TiRh₃ on ZnO(10-10)", "family": "contacts to zinc oxide and gallium oxide", "design": {"semiconductor": "ZnO", "face": "(10-10)", "contact": "TiRh3"}, "name": "TiRh₃ on ZnO(10-10)", "semiconductor": "ZnO", "semiconductor_face": "(10-10)", "contact": "TiRh3", "contact_structure": "relaxed from COD 1537861", "contact_space_group": "Pm-3m", "spin": "none, so any magnetic order is left out", "terminating_element": null, "segregated_element": null, "method": "Periodic cells of alternating semiconductor and contact, each with two interfaces and its own orientation of the contact, which takes the strain. The learned potential PET-MAD chose each cell's endings and arrangement. Our DFT code then relaxed all but the semiconductor's middle in r²SCAN (PAW, 480 eV). A barrier joins r²SCAN's Fermi level to the bulk's HSE06 band edges through the electrostatic potential in that middle, with spin–orbit coupling in the valence edge. It and the interface energy are means of the cell's two interfaces. The interface energy is against the bulk semiconductor and the strained contact, whose strain energy is the learned potential's, at the chemical potentials given, and against the pure element for any added atoms. A relaxation has settled once its forces are under 0.12 eV/Å and the next step promises under 0.03 eV, or once they are under 0.35 eV/Å and two steps have gained under 0.03 eV.", "check_against_measurements": {"summary": "This method failed its comparison with measurements on such contacts. Against published electron barriers of 28 contacts on ZnO and β-Ga₂O₃, it was 0.57 eV off (root mean square), and 0.28 eV too low on average. The difference between two contacts was 0.75 eV off, which is worse than the 0.25 eV of predicting none, as it makes barriers vary with the metal far more than measured ones do. Compounds and interface energies are unchecked. That comparison came before the search was made to favour stoichiometric faces, and a rerun of most of its cases was still worse than predicting none. The calculated gaps of ZnO and β-Ga₂O₃ are only 2.50 and 4.19 eV, against a measured 3.35 (as quoted in Allen's thesis, University of Canterbury, 2008) and 4.88 (as quoted by Mock et al., Physical Review B 96, 245205, 2017), so hole barriers are probably too low. So these values are this method's, and aren't known to be a real contact's.", "properties": {}}, "notes": ["every interface is clean and at 0 K; the search lets the outer 3 to 4 Å of each crystal mix, which for a reactive metal can take up most or all of the contact, as that may be only 11 Å thick", "the search is short and can miss the lowest arrangement, and the barriers have no image lowering or band bending", "the k-mesh is shifted to leave out the zone's centre, so states at a band's very edge aren't sampled; a negative barrier means that the Fermi level lies in the band, and its size is rough", "VASP supplied the band edges' small steps from the k-mesh to the true extrema, and the spin–orbit shift"], "caution": "Some of these results are doubtful; see the notes after them.", "electron_barrier_eV": -0.11, "hole_barrier_eV": 2.61, "hse06_band_gap_eV": 2.5, "interface_energy_J_per_m2": -0.33, "values_are": "means over the cells", "cells_without_a_result": 0, "barrier_standard_error_eV": 0.27, "barrier_standard_error_is": "from the 0.27 eV by which such a contact's cells usually scatter", "chemical_potentials_against_the_elements_eV": {"Zn": -1.64, "O": -1.64, "Ti": -1.35, "Rh": -0.45}, "cells": [{"contact_face": "(111)", "contact_strains_percent": [3.8, -3.3], "area_angstrom2": 50.8, "formula": "O49Rh32Ti14Zn44", "electron_barrier_eV": -0.11, "hole_barrier_eV": 2.61, "interface_energy_J_per_m2": -0.33, "rough_electron_barriers_at_the_semiconductors_upper_and_lower_faces_from_the_field_in_its_middle_eV": [0.0, -0.22], "k_mesh": [6, 4, 1], "largest_force_eV_per_angstrom": 0.112, "relaxation_settled": true, "thickest_mixed_layer_angstrom": 2.2, "contact_atoms": 46, "contact_atoms_over_3.6_angstrom_from_the_semiconductors": 24, "structure_from_the_learned_potential": {"lattice_angstrom": [[0.0, 5.226, 0.0], [-9.716, 0.0, 0.0], [-4.331, 1.148, 35.132]], "species": ["Rh", "Rh", "Rh", "Rh", "Ti", "Rh", "Ti", "Rh", "Rh", "Rh", "Rh", "Rh", "Rh", "Rh", "Ti", "Ti", "O", "O", "Ti", "O", "Zn", "O", "O", "Zn", "O", "Zn", "O", "Zn", "O", "Zn", "O", "Zn", "O", "O", "O", "Zn", "Zn", "Zn", "Zn", "O", "Zn", "O", "Zn", "O", "Zn", "O", "Zn", "O", "Zn", "O", "Zn", "O", "Zn", "O", "Zn", "O", "Zn", "O", "Zn", "O", "Zn", "O", "Zn", "O", "Zn", "O", "Zn", "O", "Zn", "O", "Zn", "O", "Zn", "O", "Zn", "O", "Zn", "O", "Zn", "O", "Zn", "O", "Zn", "O", "Zn", "O", "Zn", "Zn", "Zn", "O", "O", "O", "O", "Zn", "O", "Zn", "Zn", "O", "O", "Zn", "Zn", "O", "O", "Zn", "O", "O", "Ti", "Ti", "O", "Rh", "O", "Ti", "Zn", "Zn", "Rh", "Ti", "Rh", "Rh", "Rh", "Rh", "Rh", "Rh", "Ti", "Ti", "Ti", "Rh", "Rh", "Rh", "Rh", "Rh", "Rh", "Ti", "Ti", "Rh", "Rh", "Rh", "Rh", "Rh", "Rh"], "cartesian_positions_angstrom": [[-8.189, 1.079, -14.405], [-0.867, 2.38, -14.387], [-5.739, 4.996, -14.37], [-8.181, 3.7, -14.367], [-5.74, 2.396, -14.338], [-3.45, 1.142, -14.35], [-0.828, 4.971, -14.324], [-3.23, 3.767, -14.269], [-6.606, 3.704, -12.272], [-1.898, 0.961, -12.292], [-6.56, 1.081, -12.252], [-9.06, 5.061, -12.221], [-4.218, 2.379, -12.122], [-1.655, 3.51, -12.121], [-8.92, 2.405, -12.124], [-4.828, 0.145, -10.628], [-8.254, 2.789, -10.393], [-4.782, 3.501, -10.261], [-1.535, 0.034, -10.146], [-1.599, 3.408, -9.946], [-6.502, 2.633, -9.544], [-5.984, 0.723, -9.357], [-3.208, 0.581, -9.356], [-3.285, 2.589, -9.347], [-0.18, 0.659, -9.133], [-9.682, 2.6, -9.143], [-6.499, 3.225, -7.639], [-6.445, 5.203, -7.554], [-3.272, 3.194, -7.485], [-3.262, 5.167, -7.39], [-9.707, 3.231, -7.342], [-9.696, 5.194, -7.302], [-8.019, 0.618, -6.568], [-4.874, 0.613, -6.546], [-1.653, 0.608, -6.504], [-4.924, 2.593, -6.568], [-8.022, 2.6, -6.524], [-1.663, 2.583, -6.495], [-4.862, -0.002, -4.651], [-4.866, 3.239, -4.715], [-1.624, -0.008, -4.616], [-1.624, 3.247, -4.665], [-8.086, 0.006, -4.653], [-8.088, 3.25, -4.687], [-6.478, 2.62, -3.74], [-6.478, 0.64, -3.74], [-3.239, 2.62, -3.74], [-3.239, 0.64, -3.74], [0.0, 2.62, -3.74], [0.0, 0.64, -3.74], [-3.239, 0.008, -1.87], [-3.239, 3.253, -1.87], [0.0, 0.008, -1.87], [0.0, 3.253, -1.87], [-6.478, 0.008, -1.87], [-6.478, 3.253, -1.87], [-4.858, 2.62, -0.935], [-4.858, 0.64, -0.935], [-1.619, 2.62, -0.935], [-1.619, 0.64, -0.935], [-8.097, 2.62, -0.935], [-8.097, 0.64, -0.935], [-1.619, 0.008, 0.935], [-1.619, 3.253, 0.935], [-8.097, 0.008, 0.935], [-8.097, 3.253, 0.935], [-4.858, 0.008, 0.935], [-4.858, 3.253, 0.935], [-3.239, 2.62, 1.87], [-3.239, 0.64, 1.87], [0.0, 2.62, 1.87], [0.0, 0.64, 1.87], [-6.478, 2.62, 1.87], [-6.478, 0.64, 1.87], [0.0, 0.008, 3.74], [0.0, 3.253, 3.74], [-6.478, 0.008, 3.74], [-6.478, 3.253, 3.74], [-3.239, 0.008, 3.74], [-3.239, 3.253, 3.74], [-1.612, 2.652, 4.699], [-1.616, 0.664, 4.679], [-8.106, 2.6, 4.616], [-8.096, 0.624, 4.7], [-4.853, 2.582, 4.599], [-4.868, 0.606, 4.705], [-1.587, 5.283, 6.531], [-8.108, 5.212, 6.557], [-4.905, 5.161, 6.562], [-8.109, 3.242, 6.476], [-4.848, 3.19, 6.464], [-1.576, 3.295, 6.621], [-9.699, 0.773, 7.503], [-9.649, 2.762, 7.572], [-3.246, 0.634, 7.422], [-3.233, 2.608, 7.419], [-6.498, 2.433, 7.205], [-6.524, 0.486, 7.615], [-9.205, 3.637, 9.357], [-0.011, 0.314, 9.354], [-3.229, 5.194, 9.242], [-3.56, 3.285, 9.275], [-6.406, 3.077, 8.997], [-6.544, 4.988, 9.517], [-1.723, 0.494, 10.269], [-4.842, 0.778, 10.059], [-5.06, 2.596, 10.063], [-8.719, 3.113, 11.045], [-9.08, 1.309, 11.016], [-6.42, 3.663, 11.989], [-0.29, 3.983, 12.09], [-1.258, 0.481, 12.046], [-7.118, 0.909, 11.966], [-3.606, 3.404, 12.2], [-4.045, 0.738, 12.128], [-9.987, 3.589, 14.054], [-5.03, 3.596, 14.272], [-2.582, 4.827, 14.126], [-2.582, 2.174, 14.1], [-7.494, 2.33, 14.079], [-9.799, 1.006, 14.231], [-7.48, 4.916, 14.225], [-5.133, 0.989, 14.247], [-8.298, 0.933, 16.447], [-3.457, 3.515, 16.373], [-8.395, 3.54, 16.32], [-3.497, 0.913, 16.344], [-1.096, 2.248, 16.348], [-5.951, 4.864, 16.411], [-1.05, 4.86, 16.341], [-5.951, 2.262, 16.401], [-6.826, 3.576, 18.642], [-1.902, 0.94, 18.586], [-6.784, 0.963, 18.612], [-1.928, 3.556, 18.552], [-9.193, 4.85, 18.583], [-4.354, 2.237, 18.543], [-9.239, 2.239, 18.549], [-4.352, 4.849, 18.558]]}, "structure_relaxed_in_r2scan": {"lattice_angstrom": [[0.0, 5.226, 0.0], [-9.716, 0.0, 0.0], [-4.386, 1.158, 35.146]], "species": ["Rh", "Rh", "Rh", "Rh", "Ti", "Rh", "Ti", "Rh", "Rh", "Rh", "Rh", "Rh", "Rh", "Rh", "Ti", "Ti", "O", "O", "Ti", "O", "Zn", "O", "O", "Zn", "O", "Zn", "O", "Zn", "O", "Zn", "O", "Zn", "O", "O", "O", "Zn", "Zn", "Zn", "Zn", "O", "Zn", "O", "Zn", "O", "Zn", "O", "Zn", "O", "Zn", "O", "Zn", "O", "Zn", "O", "Zn", "O", "Zn", "O", "Zn", "O", "Zn", "O", "Zn", "O", "Zn", "O", "Zn", "O", "Zn", "O", "Zn", "O", "Zn", "O", "Zn", "O", "Zn", "O", "Zn", "O", "Zn", "O", "Zn", "O", "Zn", "O", "Zn", "Zn", "Zn", "O", "O", "O", "O", "Zn", "O", "Zn", "Zn", "O", "O", "Zn", "Zn", "O", "O", "Zn", "O", "O", "Ti", "Ti", "O", "Rh", "O", "Ti", "Zn", "Zn", "Rh", "Ti", "Rh", "Rh", "Rh", "Rh", "Rh", "Rh", "Ti", "Ti", "Ti", "Rh", "Rh", "Rh", "Rh", "Rh", "Rh", "Ti", "Ti", "Rh", "Rh", "Rh", "Rh", "Rh", "Rh"], "cartesian_positions_angstrom": [[-8.128, 1.083, -14.423], [-0.77, 2.404, -14.415], [-5.67, 4.999, -14.376], [-8.089, 3.702, -14.379], [-5.649, 2.393, -14.393], [-3.331, 1.072, -14.338], [-0.769, 4.989, -14.355], [-3.185, 3.718, -14.336], [-6.523, 3.689, -12.287], [-1.766, 1.064, -12.282], [-6.498, 1.096, -12.271], [-9.024, 5.076, -12.257], [-4.147, 2.374, -12.152], [-1.613, 3.594, -12.161], [-8.865, 2.424, -12.138], [-4.898, 0.136, -10.613], [-8.269, 2.83, -10.397], [-4.84, 3.486, -10.258], [-1.558, 0.081, -10.172], [-1.629, 3.454, -9.94], [-6.541, 2.627, -9.53], [-6.046, 0.71, -9.34], [-3.256, 0.607, -9.39], [-3.304, 2.616, -9.367], [-0.225, 0.697, -9.11], [-9.716, 2.628, -9.171], [-6.515, 3.226, -7.618], [-6.462, 5.199, -7.55], [-3.286, 3.209, -7.488], [-3.279, 5.185, -7.44], [-9.72, 3.243, -7.343], [-9.718, 5.203, -7.319], [-8.04, 0.621, -6.556], [-4.882, 0.617, -6.544], [-1.683, 0.616, -6.504], [-4.928, 2.596, -6.575], [-8.047, 2.603, -6.529], [-1.676, 2.592, -6.512], [-4.86, -0.001, -4.666], [-4.867, 3.239, -4.707], [-1.627, -0.006, -4.635], [-1.625, 3.246, -4.662], [-8.087, 0.004, -4.662], [-8.089, 3.25, -4.676], [-6.478, 2.62, -3.74], [-6.478, 0.64, -3.74], [-3.239, 2.62, -3.74], [-3.239, 0.64, -3.74], [0.0, 2.62, -3.74], [0.0, 0.64, -3.74], [-3.239, 0.008, -1.87], [-3.239, 3.253, -1.87], [0.0, 0.008, -1.87], [0.0, 3.253, -1.87], [-6.478, 0.008, -1.87], [-6.478, 3.253, -1.87], [-4.858, 2.62, -0.935], [-4.858, 0.64, -0.935], [-1.619, 2.62, -0.935], [-1.619, 0.64, -0.935], [-8.097, 2.62, -0.935], [-8.097, 0.64, -0.935], [-1.619, 0.008, 0.935], [-1.619, 3.253, 0.935], [-8.097, 0.008, 0.935], [-8.097, 3.253, 0.935], [-4.858, 0.008, 0.935], [-4.858, 3.253, 0.935], [-3.239, 2.62, 1.87], [-3.239, 0.64, 1.87], [0.0, 2.62, 1.87], [0.0, 0.64, 1.87], [-6.478, 2.62, 1.87], [-6.478, 0.64, 1.87], [0.0, 0.008, 3.74], [0.0, 3.253, 3.74], [-6.478, 0.008, 3.74], [-6.478, 3.253, 3.74], [-3.239, 0.008, 3.74], [-3.239, 3.253, 3.74], [-1.613, 2.65, 4.713], [-1.614, 0.662, 4.676], [-8.108, 2.599, 4.622], [-8.099, 0.624, 4.692], [-4.85, 2.582, 4.612], [-4.868, 0.607, 4.697], [-1.595, 5.285, 6.545], [-8.121, 5.214, 6.568], [-4.912, 5.168, 6.578], [-8.125, 3.248, 6.464], [-4.839, 3.202, 6.457], [-1.582, 3.296, 6.616], [-9.713, 0.774, 7.52], [-9.654, 2.761, 7.586], [-3.247, 0.637, 7.423], [-3.237, 2.608, 7.444], [-6.502, 2.443, 7.194], [-6.537, 0.503, 7.589], [-9.241, 3.636, 9.347], [-0.052, 0.302, 9.381], [-3.254, 5.199, 9.264], [-3.556, 3.288, 9.278], [-6.418, 3.112, 8.968], [-6.575, 5.0, 9.549], [-1.759, 0.462, 10.323], [-4.87, 0.79, 10.011], [-5.082, 2.598, 10.033], [-8.726, 3.09, 11.024], [-9.143, 1.301, 11.044], [-6.452, 3.586, 11.989], [-0.259, 3.977, 12.12], [-1.184, 0.475, 12.074], [-7.08, 0.894, 11.978], [-3.641, 3.478, 12.203], [-4.072, 0.843, 12.209], [-9.993, 3.586, 14.064], [-5.021, 3.563, 14.283], [-2.581, 4.848, 14.137], [-2.545, 2.217, 14.102], [-7.47, 2.306, 14.128], [-9.766, 1.011, 14.25], [-7.457, 4.887, 14.22], [-5.159, 0.958, 14.269], [-8.278, 0.932, 16.478], [-3.443, 3.549, 16.39], [-8.389, 3.546, 16.332], [-3.476, 0.94, 16.343], [-1.08, 2.252, 16.364], [-5.925, 4.86, 16.413], [-1.047, 4.854, 16.343], [-5.937, 2.252, 16.413], [-6.819, 3.56, 18.658], [-1.879, 0.945, 18.571], [-6.774, 0.952, 18.601], [-1.909, 3.556, 18.563], [-9.195, 4.855, 18.585], [-4.342, 2.253, 18.547], [-9.208, 2.244, 18.574], [-4.331, 4.87, 18.556]]}}], "notes_on_the_results": {"known_limit": "This design's search didn't favour stoichiometric faces.", "notes": ["in cell 1 the two interfaces together hold much more O than the semiconductor's formula gives, as the search could add and remove atoms; a real contact with less O to draw on could have another barrier", "the chemical potentials given are in the middle of the range that the two crystals allow; the search could add or remove atoms at those, as if from a reservoir, and the interface energy includes what that gained; had the two crystals been their only source, with pure elements left over, the same cells would give about 1.7 J/m², or less if those elements reacted in turn", "at electron barriers under 0.37 eV the Fermi level is inside r²SCAN's own conduction band, whose electrons may hold the barrier up", "in its cell the two crystals have mixed, so the interface isn't abrupt: the barrier there is that of the mixed layer found, and not of the contact's own crystal and face, and the interface energy includes the heat of that reaction, as far as this thin cell and short search let it go"]}, "run_times": ["structure search with the learned potential PET-MAD (139 atoms): 616 s on 16 vCPUs (AMD EPYC).", "r²SCAN relaxation in our DFT code (139 atoms): 234 s on 16 vCPUs (Intel Xeon).", "r²SCAN single point in our DFT code (139 atoms): 712 s on 16 vCPUs (Intel Xeon)."]}